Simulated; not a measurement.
{"formula": "AuInSe2", "space_group": "I-42m", "property": "Seebeck coefficient against doping and temperature", "of": {"carriers": "holes"}, "method": {"name": "Boltzmann equation at a constant relaxation time, on HSE06's bands with spin–orbit coupling, as our own script fitted them to its levels and r²SCAN's", "program": "The DFT code and BoltzTraP2 26.3.1", "known_error": "In our only tests with gaps over 1 eV in r²SCAN, on three oxides and TiCoSb, whose gaps reach 2.2 eV, it fell short of all 14 measured coefficients, typically by a third."}, "notes": ["BoltzTraP2 interpolated the bands from 231 k-points that symmetry leaves distinct, and misses further points near the edges by about 1 meV.", "Each mass is that of one parabolic band with as many holes and the same conductivity or Seebeck coefficient.", "The values without an axis are for grains of all orientations side by side.", "While one sign of carrier conducts, the coefficient depends on how the relaxation time changes with energy, and not on its length. The second set of values has scattering in proportion to the density of states, which in doped crystals missed measurements by more, nearly always falling short, and sometimes had the wrong sign.", "The highest power factor is sought among the dopings of 10¹⁷ to 10²¹ per cm³ that give the coefficient the carriers' own sign, and leave the Fermi level within 0.5 eV of the gap.", "Doping only moves the Fermi level in the static crystal's bands, which is crude at 10²¹ per cm³. Phonon drag and polarons are left out, and whether the crystal can be so doped or so heated isn't calculated.", "The remaining notes are on the crystal's structure and ground state.", "The gap in r²SCAN+rVV10 is typically 20 to 30% too narrow, by our tests.", "With spin–orbit coupling a gap in r²SCAN+rVV10 is usually too narrow, so it needn't be nearer the real one than the gap without."], "values": {"net_doping_per_cm3": [1e+18, 1e+19, 1e+20, 1e+21], "seebeck_coefficient_microvolt_per_K": {"300 K": [593, 395, 206, 72], "600 K": [685, 487, 292, 116], "900 K": [730, 532, 335, 145]}, "seebeck_coefficient_with_scattering_by_density_of_states_microvolt_per_K": {"300 K": [539, 342, 158, 41], "600 K": [630, 432, 238, 74], "900 K": [679, 481, 285, 102]}, "seebeck_coefficient_by_axis_microvolt_per_K": {"a": {"300 K": [582, 384, 195, 74], "600 K": [683, 485, 291, 128], "900 K": [743, 545, 349, 168]}, "c": {"300 K": [598, 400, 210, 71], "600 K": [686, 488, 292, 112], "900 K": [726, 527, 330, 135]}}, "conductivity_over_relaxation_time_1e18_per_ohm_m_s": {"300 K": [0.025, 0.25, 2.4, 21], "600 K": [0.022, 0.22, 2.1, 19], "900 K": [0.019, 0.19, 1.9, 17]}, "conductivity_over_relaxation_time_by_axis_1e18_per_ohm_m_s": {"a": {"300 K": [0.011, 0.11, 1.0, 8.0], "600 K": [0.0091, 0.091, 0.89, 7.8], "900 K": [0.0081, 0.081, 0.8, 7.3]}, "c": {"300 K": [0.052, 0.52, 5.1, 46], "600 K": [0.047, 0.47, 4.7, 42], "900 K": [0.041, 0.41, 4.0, 35]}}, "fermi_level_below_the_valence_band_top_eV": {"300 K": [-0.11, -0.05, 0.01, 0.15], "600 K": [-0.29, -0.17, -0.04, 0.13], "900 K": [-0.48, -0.3, -0.12, 0.1]}, "conductivity_mass_in_electron_masses": {"300 K": [1.1, 1.1, 1.2, 1.4], "600 K": [1.3, 1.3, 1.3, 1.5], "900 K": [1.5, 1.5, 1.5, 1.7]}, "seebeck_mass_in_electron_masses": {"300 K": [2.2, 2.2, 2.2, 2.5], "600 K": [2.2, 2.2, 2.2, 2.2], "900 K": [2.1, 2.1, 2.1, 1.9]}, "highest_power_factor_over_relaxation_time_1e10_W_per_m_K2_s": {"300 K": 11, "600 K": 28, "900 K": 37}, "doping_at_that_power_factor_per_cm3": {"300 K": 3e+20, "600 K": 6e+20, "900 K": 7e+20}, "seebeck_coefficient_at_that_power_factor_microvolt_per_K": {"300 K": 137, "600 K": 154, "900 K": 176}, "gap_of_these_bands_eV": 2.24}, "structure": {"cell": {"a": 5.805, "c": 13.158}, "sites": [["Au", "4e", 0, 0, 0.1083], ["In", "4d", 0, 0.5, 0.25], ["Se", "8i", 0.2061, 0.2061, 0.3745]], "relaxed_in": "r²SCAN+rVV10", "starting_structure": "a calculated one from the Open Quantum Materials Database"}, "ground_state": {"method": "r²SCAN+rVV10", "program": "dft", "energy_above_hull_meV_per_atom": 16, "magnetic_order": "none"}, "notes_on_the_results": {"notes": ["The bands are r²SCAN's, corrected by a fit to HSE06's own levels at 35 k-points. Near the edges the fit misses a point that is left out of it by about 7 meV, on average.", "The bands have a gap of 2.24 eV, against a gap of 1.71 eV in r²SCAN with spin–orbit coupling.", "Within 0.3 eV of their top, the valence bands have maxima at a point near k = (0.31, 0, 1) (4 valleys, in one spin–orbit branch) and at the zone-boundary point k = (0, 0, 1) (one valley, in one spin–orbit branch, 0.11 eV lower). Here k is in the reciprocal axes of the conventional cell. Valleys with a barrier of under 15 meV between them count as one. Where the coupling parts the spins, a valley that is named for a point may lie beside it."]}, "run_times": {"this_property": ["r²SCAN single point, 2 runs (8 atoms): 8 s (75 k-points) and 14 s (200 k-points) on 4 vCPUs (AMD EPYC).", "r²SCAN single point with band energies, 3 runs (8 atoms, 75 k-points): from 10 s (bands at 11 k-points) to 52 s (bands at 50 k-points) on 4 vCPUs (AMD EPYC), summing to 93 s.", "r²SCAN+SOC single point with band energies, 6 runs (8 atoms, 75 k-points): from 12 s (bands at 15 k-points) to 26 s (bands at 60 k-points) on 16 vCPUs (AMD EPYC), summing to 1.8 min.", "r²SCAN+SOC single point with band energies (8 atoms, 75 k-points, bands at 5 k-points): 35 s on 4 vCPUs (Intel Xeon).", "Gaussian-process model of a hybrid's correction to the bands, 3 runs: 1 to 2 s each on 4 vCPUs (AMD EPYC), summing to 4 s.", "HSE06+SOC single point with band energies, 2 runs (8 atoms, 16 k-points, light settings): 1.9 min (bands at 12 k-points) and 2.0 min (bands at 18 k-points) on 16 vCPUs (AMD EPYC).", "BoltzTraP2, band interpolation and Boltzmann transport (8 atoms, 20 bands, 231 irreducible k-points): 7 s on 4 vCPUs (AMD EPYC).", "BoltzTraP2, band interpolation and search for valleys (8 atoms, 20 bands, 231 irreducible k-points): 3 s on 4 vCPUs (AMD EPYC).", "Together these used 1.7 vCPU-hours."]}}